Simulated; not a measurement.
{"formula": "Sc4Co3Pd", "space_group": "P4/mmm", "property": "optical response and colour of a metal", "method": {"name": "r²SCAN", "program": "dft", "known_error": "In our tests on 21 metals, its reflectance near 633 nm missed the measured one by 4 percentage points in the median, but by 19 to 28 in copper, TiN and AuAl₂, and in an earlier test by 38 in VN."}, "notes": ["The spectrum is that of independent particles, without local fields or spin–orbit coupling. The free electrons' damping isn't calculated, but taken as 0.1 eV. The transitions between bands are smeared by 0.1 eV, and their lifetimes, which would smooth peaks and dips, are left out.", "A reflectance is a flat surface's at normal incidence, and the colour is that of its mirror reflection in daylight. They and ε are means over polarisations. The film is free-standing and has that mean ε, and the sunlight is AM1.5G. The sphere is far smaller than the wavelength, and a value for a range is a mean over photon energy. The dip is the lowest clear local minimum from 390 to 750 nm, and its place is only rough.", "These are the figures of the magnetic order that is given, and can change much with that order. The plasma energy and colour can be far off if the moments are false.", "The lowest plasmon is taken as the first energy at which ε₁ rises through zero with an ε₂ under 2, or under 5 if that zero is sharp. The strongest peak of energy loss can lie far higher. Over 8 eV ε₁ often grazes zero, so the plasmon can be many eV wide, and another zero could have counted. Its energy hasn't been tested against measurement.", "The remaining notes are on the crystal's structure and ground state.", "r²SCAN puts the magnetic metals Cr, Fe and Co too low in energy beside many of their compounds, so one that has been made can seem unstable, most of all where that element is among its competing phases.", "r²SCAN can give a metal moments that are too large, or that the real one lacks, and can choose the wrong order."], "structure": {"cell": {"a": 4.508, "c": 6.39}, "sites": [["Sc", "4i", 0, 0.5, 0.2415], ["Co", "1a", 0, 0, 0], ["Co", "1b", 0, 0, 0.5], ["Co", "1c", 0.5, 0.5, 0], ["Pd", "1d", 0.5, 0.5, 0.5]], "relaxed_in": "r²SCAN", "starting_structure": "a calculated one from the Alexandria database"}, "values": {"unscreened_plasma_energy_of_free_electrons_eV": 4.61, "polarisation_of_plasmon_and_onset": "none, as they are those of the mean ε", "lowest_plasmon_eV": 13.12, "interband_onset_eV": null, "reflectance_percent": {"450 nm": 49, "550 nm": 42, "633 nm": 42, "650 nm": 43}, "permittivity_at_633_nm": {"ε1": 3.9, "ε2": 13}, "dip_in_reflectance": {"wavelength_nm": 620, "reflectance_percent": 42}, "interband_ε2": {"0.5 eV": 12, "0.75 eV": 16, "1 eV": 22, "1.25 eV": 23, "1.5 eV": 17, "2 eV": 13, "3 eV": 14, "5 eV": 8.6}, "colour_CIELAB": {"L*": 72, "a*": 1, "b*": -6, "C*": 6}, "sunlight_absorbed_by_an_opaque_piece_percent": 48, "daylight_through_a_10_nm_film_percent": 31, "width_of_hyperbolic_range_eV": 0.0, "absorption_of_a_small_sphere_in_water_um2_per_um3": {"400 to 700 nm": 15, "700 to 1350 nm": 7.4}, "mean_interband_ε2_from_800_to_2500_nm": 19}, "ground_state": {"method": "r²SCAN", "program": "dft", "energy_above_hull_meV_per_atom": 15, "magnetic_order": "ferromagnetic"}, "notes_on_the_results": {"notes": ["The mean ε₁ first rises through zero at 1.03 eV, but with an ε₂ of 24 that is too damped to count as a plasmon. The lowest zero that is sharp, or has little loss, is the plasmon at 13.12 eV.", "Up to 8 eV, the mean ε₂ of the transitions between bands has local peaks of 23 at 1.2 eV and 17 at 2.6 eV. It is already over 1 at 0.3 eV, the lowest energy that is looked at, so no onset is given. A clear window, in which it stays under 1 just above the plasmon, is looked for only where the plasmon lies under 5 eV.", "The absorption of a small sphere of it in water has no strong, clear peak between 0.5 and 5 eV, but rises to 62 μm² per μm³ by 5 eV. The sphere's plasmon needs ε₁ near −3.5 and a small ε₂.", "From 3.63 eV to 3.91 eV, ε₁ is negative for one polarisation and positive for another, and that is the widest of several such stretches. But to count as hyperbolic it has to be larger in size than ε₂ in both, and no such range is 0.05 eV wide. Within that stretch it comes nearest at 3.76 eV, where ε is −0.95 + 12i across c and 1.4 + 11i along c."]}, "run_times": {"this_property": ["r²SCAN single point with independent-particle optics (8 atoms, 640 k-points, 320-point k-mesh for the optics, 140 bands, k·p interpolation between the k-points, spin-polarised): 3.0 min on 4 vCPUs (AMD EPYC)."]}}